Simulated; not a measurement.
{"formula": "KAu4Sn6", "space_group": "Fddd", "property": "optical response and colour of a metal", "method": {"name": "r²SCAN", "program": "dft", "known_error": "In our tests on 21 metals, its reflectance near 633 nm missed the measured one by 4 percentage points in the median, but by 19 to 28 in copper, TiN and AuAl₂, and in an earlier test by 38 in VN."}, "notes": ["The spectrum is that of independent particles, without local fields or spin–orbit coupling. The free electrons' damping isn't calculated, but taken as 0.1 eV. The transitions between bands are smeared by 0.1 eV, and their lifetimes, which would smooth peaks and dips, are left out.", "A reflectance is a flat surface's at normal incidence, and the colour is that of its mirror reflection in daylight. They and ε are means over polarisations. The film is free-standing and has that mean ε, and the sunlight is AM1.5G. The sphere is far smaller than the wavelength, and a value for a range is a mean over photon energy.", "r²SCAN puts the filled d bands of Au too high, so any transitions from them begin too low, in a true metal by some tenths of an eV.", "The lowest plasmon is taken as the first energy at which ε₁ rises through zero with an ε₂ under 2, or under 5 if that zero is sharp. The strongest peak of energy loss can lie far higher. Over 8 eV ε₁ often grazes zero, so the plasmon can be many eV wide, and another zero could have counted. Its energy hasn't been tested against measurement."], "values": {"unscreened_plasma_energy_of_free_electrons_eV": 3.64, "least_unscreened_plasma_energy_over_polarisations_eV": 2.28, "polarisation_of_plasmon_and_onset": "along b", "lowest_plasmon_eV": 11.85, "interband_onset_eV": null, "reflectance_percent": {"450 nm": 61, "550 nm": 65, "633 nm": 67, "650 nm": 67}, "permittivity_at_633_nm": {"ε1": -9.5, "ε2": 25}, "interband_ε2": {"0.5 eV": 92, "0.75 eV": 59, "1 eV": 39, "1.25 eV": 33, "1.5 eV": 31, "2 eV": 23, "3 eV": 13, "5 eV": 4.9}, "plasmonic_quality_−ε1/ε2_at_633_nm": 0.39, "colour_CIELAB": {"L*": 84, "a*": 1, "b*": 3, "C*": 3}, "sunlight_absorbed_by_an_opaque_piece_percent": 33, "daylight_through_a_10_nm_film_percent": 21, "width_of_hyperbolic_range_eV": 0.0, "absorption_of_a_small_sphere_in_water_um2_per_um3": {"400 to 700 nm": 14, "700 to 1350 nm": 3.8}, "mean_interband_ε2_from_800_to_2500_nm": 47}, "structure": {"origin_choice": 2, "cell": {"a": 8.818, "b": 10.097, "c": 24.395}, "sites": [["K", "8a", 0.125, 0.125, 0.125], ["Au", "16g", 0.125, 0.125, 0.3182], ["Au", "16g", 0.125, 0.125, 0.4383], ["Sn", "16f", 0.125, 0.4784, 0.125], ["Sn", "32h", 0.1224, 0.3732, 0.2589]], "relaxed_in": "r²SCAN", "starting_structure": "a measured one from the Crystallography Open Database"}, "ground_state": {"method": "r²SCAN", "program": "dft", "energy_above_hull_meV_per_atom": 0, "magnetic_order": "none"}, "notes_on_the_results": {"notes": ["The free electrons' plasma energy is 3.64 eV (4.1 along a, 4.2 along b and 2.3 along c). The plasmon is given for light polarised along b, where the crystal conducts best. With the transitions between bands, the lowest plasmon lies at 11.85 eV, where that polarisation's ε₁ rises through zero and ε₂, with the free electrons' part, is 0.92.", "For light polarised along b, the ε₂ of the transitions between bands is already over 1 at 0.3 eV, the lowest energy that is looked at, so no onset is given. A clear window, in which it stays under 1 just above the plasmon, is looked for only where the plasmon lies under 5 eV.", "At 633 nm, by axis, ε is −12 + 26i along a, −17 + 18i along b and 0.50 + 30i along c. Depending on the polarisation, it reflects 67% along a, 73% along b and 60% along c, a contrast of 14 points by the unrounded values.", "The absorption of a small sphere of it in water has no strong, clear peak between 0.5 and 5 eV, but rises to 107 μm² per μm³ by 5 eV. The sphere's plasmon needs ε₁ near −3.5 and a small ε₂.", "From 0.47 eV to 1.97 eV, ε₁ is negative for one polarisation and positive for another. But to count as hyperbolic it has to be larger in size than ε₂ in both, and no such range is 0.05 eV wide. Within that stretch it comes nearest at 1.32 eV, where ε is −3.3 + 37i along a, −29 + 32i along b and 9.3 + 29i along c."]}, "run_times": {"this_property": ["r²SCAN single point with independent-particle optics (22 atoms, 135 k-points, 320 bands, k·p interpolation between the k-points): 2.5 min on 16 vCPUs (Intel Xeon)."]}}